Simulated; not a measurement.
{"formula": "CsV2OS2", "space_group": "P4/mmm", "property": "a calculation that gave no result", "of": {"calculation": "the Boltzmann equation for a magnet"}, "method": {"name": "An attempt at harmonic phonons and their coupling to each spin's electrons by linear response in PBEsol, without spin–orbit coupling, and then at the Boltzmann equation", "program": "dft"}, "notes": ["The remaining notes are on the crystal's structure and ground state.", "Without a U, r²SCAN can turn an insulating sulfide or selenide with moments into a metal, as r²SCAN did GaV₄S₈ in our tests, though most such metals had no gap in HSE06 either.", "r²SCAN can give a metal moments that are too large, or that the real one lacks, and can choose the wrong order.", "r²SCAN's large moments on V made several metals' volumes over 5% too large in our tests."], "structure": {"cell": {"a": 3.968, "c": 7.579}, "sites": [["Cs", "1a", 0, 0, 0], ["V", "2e", 0, 0.5, 0.5], ["O", "1b", 0, 0, 0.5], ["S", "2h", 0.5, 0.5, 0.2911]], "relaxed_in": "r²SCAN", "starting_structure": "a calculated one from the Materials Project"}, "ground_state": {"method": "r²SCAN", "program": "dft", "energy_above_hull_meV_per_atom": 0, "magnetic_order": "antiferromagnetic"}, "notes_on_the_results": {"notes": ["No value is given. The Boltzmann equation couldn't be solved along every direction. The run wasn't on the structure given, but on the one to which it relaxes again in PBEsol."]}, "run_times": {"this_calculation": ["PBEsol single point, 2 runs (12 atoms, spin-polarised): 10 s (36 k-points) and 21 s (392 k-points) on 4 vCPUs (Intel Xeon).", "PBEsol relaxation (12 atoms, 196 k-points, spin-polarised, 5 steps): 10 s on 16 vCPUs (Intel Xeon).", "PBEsol DFPT electron–phonon coupling with its ground state and Boltzmann resistivity (12 atoms, 243 k-points, 9-point q-mesh, 4,608-point fine k- and q-mesh, spin-polarised): 23 min on 60 vCPUs (Intel Xeon).", "Together these used 23 vCPU-hours."]}}